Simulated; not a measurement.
{"property": "capture of carriers at a defect's level", "host": "β-Si₃N₄", "formula": "Si3N4", "space_group": "P6_3/m", "defect": "Mg on a site of Si next to O on a site of N", "symbol": "Mg_Si–O_N", "level": "(0/-1)", "lies_on": "site 1 of N's 2 kinds (3 Si at a mean 1.73 Å in the crystal)", "series": ["Capture at the levels of Mg_Si–O_N in β-Si₃N₄", "Capture at the (0/-1) level of Mg_Si in β-Si₃N₄, alone and with a neighbouring defect", "Capture at the (0/-1) level of O_N in β-Si₃N₄, alone and with a neighbouring defect"], "method": "Every value is calculated by DFT, and not measured, in our plane-wave PAW DFT code. Each is under its method's name: the screened hybrid HSE06; DD-r²SCAN, which is r²SCAN with a share of 1/ε∞ = 0.248 of unscreened exact exchange; the middle-range hybrid HISS; or plain r²SCAN, whose gap is too narrow. The cell has 168 sites, on r²SCAN's lattice, with one mean-value k-point and smooth cutoffs centred on 510 eV (HSE06 and HISS) and 540 eV (DD-r²SCAN and r²SCAN). Each charge's start came from a search of many sites, shapes and spins in r²SCAN and HSE06, on an earlier build. HSE06 relaxed those starts. To find two states that a downhill path joins, one charge's structure is then given the other charge and relaxed. Each method relaxed both states at those spins, and followed each along the line through the minima, with closed shells kept unpolarised. Lower electronic states were searched for at both minima's structures, and not at the other points. The points take a looser SCF tolerance than the default, which moved a test's energy by under 0.2 meV. Where the carrier leaves its orbital on the defect, the difference of the two curves is extended as a straight line. Levels have Kumagai and Oba's correction (Phys. Rev. B 89, 195205), and count from that method's own band edges. The ions beyond the cell are added, as a second vibration that a point charge displaces, to the relaxation energies, Huang–Rhys factors, light, barriers and cross-sections. Cross-sections follow Alkauskas, Yan and Van de Walle (Phys. Rev. B 90, 075202), on each method's anharmonic curves. All take HSE06's electron–phonon coupling with the bands within 26 meV of the edge, uncorrected for the cell's charge, and a point charge's Sommerfeld factor at HSE06's harmonic mean mass. That analysis is by our own code. There is no spin–orbit coupling, dispersion term, vibrational entropy or narrowing of the gap by vibrations.", "lab_check": {"result": "This kind missed most of the marks that were set before it was compared with measurements. Only its levels passed. The figures are HSE06's, mostly for Si, Ge and GaN, and no gate oxide or silicon nitride was checked.", "levels": "Passed in HSE06 and DD-r²SCAN, and missed in the other two. 55 of 57 were found, and missed by 0.13 eV on average (10% of the gap), and by up to 0.67. DD-r²SCAN's missed by 0.13, HISS's by 0.18 and r²SCAN's by 0.28. Differences within a host missed by 0.14 eV, which is 90% of their mean size, though those over 0.2 eV had the right sign in 93% of pairs. The only three in oxides (Ga₂O₃ and ZnO) were all about 0.4 eV too shallow (34 to 71% of their depth). HSE06's gaps of GaN and AlN are 8% too narrow, and the other hybrids' 5 to 16% too wide. Oxides' gaps may be further off.", "relaxation_energies": "Missed. 20 were too large by 0.17 eV on average (53% of the measured mean), as an offset and not a factor, and the other hybrids' were larger still. In GaN about 0.07 eV of that comes from how the measured ones are defined. Changes within a host were good to 28%, and those over 0.1 eV had the right sign in 96% of pairs. Ten phonon energies were 37% too low, largely as they leave out the ions beyond the cell.", "light": "Missed. All 16 energies were too low, by 0.45 eV on average (17%; DD-r²SCAN's missed by 12% and HISS's by 11%) and by up to 1.3 in ZnO, though changes over 0.2 eV within a host all had the right sign. Ten widths in GaN were within 11% on average, but their order was unreliable.", "cross_sections": "Missed badly. 30 of 44 got a value. The 16 that release under three times their relaxation energy were off by a median factor of 10, and by up to 10⁵. The other 14 were off by a median factor of about 6,000, and by up to 10¹⁰ or more, nearly all too low, as were all 7 at attractive centres.", "barriers": "Missed. The cross-sections' own had a value for only 11, which missed by 0.02 eV on average, or as much as their size. Of the 16 classical barriers on the curves, 8 were under 0.1 eV, and the rest were 0.12 to 2.3 eV. So a high barrier or a small cross-section here doesn't show that the real capture is slow."}, "known_error": "A random sample, of 69 levels of 25 defects, was repeated in HSE06 in a cell about twice as large, at one k-point. In gaps over 2 eV the levels moved by 0.3% of the gap on average, the relaxation energies by 1.5% of their mean and the barriers by 5% of theirs. In narrower gaps those were 1.3%, 7% and 27%, the last mostly in a few cases. Cross-sections typically moved under twofold, but at worst by over 10⁵ (in Ge). By the later, fuller set of those repeats, about one in nine distances between the minima, and one in seven Huang–Rhys factors, moved by 10% or more. Searching 26 crossings in all coordinates changed their barriers by about 20% of their mean, and lowered 5 by over 0.1 eV. In a small cell, VASP's HSE06 repeated 172 sums of the two relaxation energies to 0.3% of their mean in the wider gaps, and to 0.5% in the narrower. In one more it ended in another electronic state, and was 55% higher. A barrier that rests on an extended curve is rough. Searching 61 defects again, with three times the random moves, found a lower state at 7 of their 183 stable charges (4%).", "definitions": "Q is the mass-weighted distance along the straight line from the higher charge's minimum (x = 0) to the lower's (x = 1). A charge's relaxation energy is its energy at the other's structure above its own minimum. Its phonon energy is from the cell's curvature along Q about that minimum, and its Huang–Rhys factor counts the phonons in its relaxation. A barrier on the curves is the least classical energy at which the two states meet, with the carrier at its band's edge. Tunnelling or a crossing off the line can make a real activation energy far lower, and a repulsive centre's field adds to it. Marcus's is (released − λ)²/4λ, for the mean relaxation energy λ, where the two are within twofold. A capture is inverted if it releases more than the final charge's relaxation energy. Light's energies are vertical ones, between the level and that band's edge. They're given where they lie in the gap and both charges keep the carrier on the defect, and don't show that it glows. A width is at half height, for a Gaussian. It takes one vibration along the line for all those in the cell, and so is narrower than they would give wherever soft and stiff ones both take part. A cross-section is for direct capture by many phonons alone, into one final structure, and is the coefficient over √(3kT/m), with the density-of-states mass. It leaves out capture through excited or hydrogen-like states, other vibrations, Auger capture and light, so a real one can be far larger. The carrier is taken to be in its band, though many oxides trap holes by themselves. A host's atom between the sites, with an empty site beside it, has sometimes just swung aside by about 1 Å, with its bonds whole. A small v is a vacancy.", "notes_with_values_in_HSE06_unless_they_name_another_method": ["Some of these results are doubtful; see the notes after them."], "band_gap_eV": {"HSE06": 5.77, "DD-r²SCAN": 6.95, "HISS": 6.62, "r²SCAN": 4.99}, "level_above_valence_band_eV": {"HSE06": 0.52, "DD-r²SCAN": 1.09, "HISS": 0.97, "r²SCAN": 0.25}, "distance_between_the_minima_u½Å": {"HSE06": 1.1, "DD-r²SCAN": 1.17, "HISS": 1.19, "r²SCAN": 0.34}, "longest_move_of_an_atom_Å": {"HSE06": 0.1, "DD-r²SCAN": 0.11, "HISS": 0.12, "r²SCAN": 0.03}, "part_of_each_relaxation_energy_from_ions_beyond_the_cell_eV": 0.21, "states": [{"charge": 0, "net_spin_μB": 1, "structure_in_HSE06": "One Mg lies on a 4-fold site of Si, with 3 N at 1.92 to 2.03 Å and 1 O at 1.94 Å. One O lies on a 3-fold site of N, with 2 Si at 1.68 to 1.69 Å and 1 Mg at 1.94 Å. Those two atoms are 1.94 Å apart.", "relaxation_is_a_rough_one_from_an_extended_curve_in": "HSE06, DD-r²SCAN and HISS", "relaxation_energy_eV": {"HSE06": 0.55, "DD-r²SCAN": 0.73, "HISS": 0.89, "r²SCAN": 0.25}, "phonon_energy_meV": {"HSE06": 51, "DD-r²SCAN": 61, "HISS": 64, "r²SCAN": 53}, "Huang_Rhys_factor": {"HSE06": 8.3, "DD-r²SCAN": 10.0, "HISS": 12.0, "r²SCAN": 2.3}}, {"charge": -1, "net_spin_μB": 0, "structure_in_HSE06": "One Mg lies on a 4-fold site of Si, with 3 N at 1.93 to 1.94 Å and 1 O at 1.99 Å. One O lies on a 3-fold site of N, with 2 Si at 1.68 Å and 1 Mg at 1.99 Å. Those two atoms are 1.99 Å apart.", "relaxation_energy_eV": {"HSE06": 0.8, "DD-r²SCAN": 0.96, "HISS": 1.03, "r²SCAN": 0.27}, "phonon_energy_meV": {"HSE06": 66, "DD-r²SCAN": 70, "HISS": 72, "r²SCAN": 67}, "Huang_Rhys_factor": {"HSE06": 11.0, "DD-r²SCAN": 12.0, "HISS": 13.0, "r²SCAN": 2.5}}], "electron_capture": {"reaction": "Mg_Si–O_N(0) + e⁻ → Mg_Si–O_N(-1)", "centre": "neutral", "energy_released_eV": {"HSE06": 5.25, "DD-r²SCAN": 5.87, "HISS": 5.66, "r²SCAN": 4.73}, "barrier_rests_on_an_extended_curve_in": "r²SCAN", "barrier_on_the_curves_eV": {"HSE06": "over 2.5", "DD-r²SCAN": "over 2.5", "HISS": "over 2.5", "r²SCAN": "over 2.5"}, "Marcus's_barrier_eV": {"HSE06": "over 2.5", "DD-r²SCAN": "over 2.5", "HISS": "over 2.5", "r²SCAN": "over 2.5"}, "emitted_light_eV": {"HSE06": 4.44, "DD-r²SCAN": 4.9, "HISS": 4.63, "r²SCAN": 4.47}, "its_width_at_0_K_eV": {"HSE06": 0.63, "DD-r²SCAN": 0.67, "HISS": 0.68, "r²SCAN": 0.42}, "absorbed_light_that_frees_the_carrier_eV": {"r²SCAN": 4.98}, "doubts_on_the_cross_section": "In HSE06 the capture releases over three times its relaxation energy, where one vibration gives far too little, and other routes usually take over. The coupling along the line is very weak, as it is where symmetry forbids it, so other vibrations, or a band just past the edge, may carry the capture.", "direct_multiphonon_cross_section_at_300_K_cm²": {"HSE06": "under 1e-24", "DD-r²SCAN": "under 1e-24", "HISS": "under 1e-24", "r²SCAN": "under 1e-24"}, "in_HSE06": {"coupling_eV_per_u½Å": 0.0006, "coupling_taken_at": "Mg_Si–O_N(0)", "Sommerfeld_factor_at_300_K": 1.0}}, "hole_capture": {"reaction": "Mg_Si–O_N(-1) + h⁺ → Mg_Si–O_N(0)", "centre": "attractive", "energy_released_eV": {"HSE06": 0.52, "DD-r²SCAN": 1.09, "HISS": 0.97, "r²SCAN": 0.25}, "barrier_rests_on_an_extended_curve_in": "HSE06, DD-r²SCAN and HISS", "barrier_on_the_curves_eV": {"HSE06": 0.0, "DD-r²SCAN": 0.06, "HISS": 0.0, "r²SCAN": 0.0}, "Marcus's_barrier_eV": {"HSE06": 0.01, "DD-r²SCAN": 0.02, "HISS": 0.0, "r²SCAN": 0.0}, "absorbed_light_that_frees_the_carrier_eV": {"HSE06": 1.32, "DD-r²SCAN": 2.05, "HISS": 2.0, "r²SCAN": 0.52}, "doubts_on_the_cross_section": "A value over 4.2e-14 cm² passes what s-wave scattering allows at 300 K, so it only shows that the capture is very fast.", "direct_multiphonon_cross_section_at_300_K_cm²": {"HSE06": 3.5e-12, "DD-r²SCAN": 1.6e-12, "HISS": 3.4e-12, "r²SCAN": 5.6e-13}, "its_range_among_the_hybrids_in_decades": 0.3, "in_HSE06": {"coupling_eV_per_u½Å": 0.23, "coupling_taken_at": "Mg_Si–O_N(0)", "Sommerfeld_factor_at_300_K": 21.0, "coefficient_at_300_K_cm³_per_s": 4.1e-05, "cross_section_cm²": {"150 K": 7.3e-12, "450 K": 2.2e-12}, "its_activation_energy_near_300_K_eV": -0.03}}, "agreement_between_methods": {"the_level_lies": {"in the gap's lower half": "HSE06, DD-r²SCAN, HISS and r²SCAN"}, "the_lower_barrier_on_the_curves_is": {"the hole's": "HSE06, DD-r²SCAN, HISS and r²SCAN"}, "the_electron's_capture_is": {"inverted": "HSE06, DD-r²SCAN, HISS and r²SCAN"}, "the_hole's_capture_is": {"not inverted": "HSE06", "inverted": "DD-r²SCAN, HISS and r²SCAN"}, "range_of_λ_among_the_hybrids_as_percent_of_its_mean": 34}, "atoms_in_HSE06": {"orbital_that_takes_the_carrier": "By Löwdin's projections at x = 0.5 and one k-point, which can make like atoms differ, it has 45% on N3 (mostly p), 7% on N2 (mostly p) and 6% on N1 (mostly p), and 11% on the half of the atoms that is furthest from the defect.", "bonds_and_near_distances_that_change_most_Å_from_0_to_-1": ["N3–Mg1 2.032 → 1.935", "Si3–N3 1.738 → 1.663", "Si4–N3 1.738 → 1.663", "Mg1–O1 1.938 → 1.986", "N5–Si4 1.729 → 1.757", "Si3–N4 1.729 → 1.757"], "columns": "atom | place at x = 0, in Å from the defect's middle | move to x = 1, in Å | moments at x = 0 and 1, in μB | Bader charges likewise", "nearest_atoms": ["Mg1 | -0.73 0.64 0.00 | -0.10 0.01 0.00 | 0.01 0.00 | 1.71 1.71", "O1 | 0.73 -0.64 0.00 | -0.03 0.02 0.00 | 0.00 0.00 | -1.72 -1.72", "Si1 | 0.36 -2.28 0.00 | -0.02 0.02 0.00 | 0.00 0.00 | 3.22 3.22", "Si2 | 2.20 0.19 0.00 | -0.02 0.00 0.00 | 0.00 0.00 | 3.22 3.22", "N1 | -0.90 1.62 -1.64 | 0.08 0.02 -0.01 | 0.03 0.00 | -2.36 -2.38", "N2 | -0.91 1.62 1.64 | 0.08 0.02 0.01 | 0.03 0.00 | -2.36 -2.38", "N3 | -2.36 -0.57 0.00 | 0.01 0.02 0.00 | 0.61 0.00 | -1.82 -2.38", "Si3 | -3.12 -0.97 -1.51 | 0.03 0.02 0.07 | 0.03 0.00 | 3.19 3.19", "Si4 | -3.12 -0.97 1.51 | 0.03 0.02 -0.07 | 0.03 0.00 | 3.19 3.19", "N4 | -2.28 -0.47 -2.93 | 0.00 0.01 0.02 | 0.00 0.00 | -2.40 -2.39", "N5 | -2.27 -0.47 2.93 | 0.00 0.01 -0.02 | 0.00 0.00 | -2.40 -2.39"]}, "curves_in_HSE06": {"columns": "x | Q in u½Å | the cell's energy in eV above its own minimum, of Mg_Si–O_N(0) | of Mg_Si–O_N(-1). Brackets mark a point that the curve leaves out, as one charge's electrons are changing their state there or before it, and a dash one that wasn't obtained.", "points": ["-2.43 | -2.67 | 2.592 | 6.118", "-1.78 | -1.96 | 1.396 | 4.169", "-1.18 | -1.30 | 0.606 | 2.648", "-0.66 | -0.72 | 0.182 | 1.575", "0.00 | 0.00 | 0.000 | 0.598", "0.25 | 0.27 | 0.022 | 0.341", "0.50 | 0.55 | 0.074 | 0.154", "0.75 | 0.82 | (0.136) | 0.039", "1.00 | 1.10 | (0.198) | 0.000", "1.48 | 1.62 | (0.415) | 0.148", "1.95 | 2.15 | (0.895) | 0.612", "2.43 | 2.67 | (1.696) | 1.413", "2.91 | 3.20 | (2.891) | 2.614"]}, "host_crystal": {"primitive_cell_Å": ["0.0000 0.0000 -2.9061", "3.8027 -6.5865 0.0000", "-7.6055 0.0000 0.0000"], "supercell_matrix": [[0, 2, 1], [0, 1, -1], [-4, -1, 0]], "nearest_image_Å": 13.2, "means_over_directions_in_r²SCAN": {"optical_permittivity": 4.02, "static_permittivity": 7.75, "mean_longitudinal_optical_phonon_meV": 130}, "masses_of_one_band_and_valley_in_HSE06": {"electron": {"density_of_states": 0.71, "harmonic_mean": 0.47}, "hole": {"density_of_states": 1.0, "harmonic_mean": 0.96}}}, "notes_on_the_results": {"notes_with_values_in_HSE06_unless_they_name_another_method": ["This Mg_Si–O_N(0) lies 0.02 eV above the lowest that was found at that charge, which lies on site 2 of N's 2 kinds (3 Si at a mean 1.74 Å in the crystal). The level between the two charges' lowest states, which needs a change of site, is at 0.54 eV from the valence band's edge.", "When the lowest Mg_Si–O_N(0) was given an electron, it relaxed to a state 0.37 eV above the lowest Mg_Si–O_N(-1), which lies on site 1 of N's 2 kinds (3 Si at a mean 1.73 Å in the crystal).", "In r²SCAN the carrier's orbital reaches across much of the cell, so its values may depend on the cell's size."]}, "run_times": ["HSE06 relaxation and search for lower electronic states in our DFT code, 4 runs (168 atoms): 18 to 36 s each on one H100.", "HSE06 in our DFT code: both charges' relaxations, the points of both curves, and the searches for lower electronic states (168 atoms): 143 s on one H100.", "HSE06 relaxation of the perfect supercell, and band edges in the primitive cell, in our DFT code (168 atoms): 12 s on one H200.", "HSE06 electron–phonon couplings with the band edges in our DFT code (168 atoms): 110 s on one H100.", "DD-r²SCAN in our DFT code: both charges' relaxations, the points of both curves, and the searches for lower electronic states (168 atoms): 173 s on one H100.", "DD-r²SCAN relaxation of the perfect supercell, and band edges in the primitive cell, in our DFT code (168 atoms): 16 s on one H200.", "HISS in our DFT code: both charges' relaxations, the points of both curves, and the searches for lower electronic states (168 atoms): 202 s on one H100.", "HISS relaxation of the perfect supercell, and band edges in the primitive cell, in our DFT code (168 atoms): 27 s on one H200.", "r²SCAN in our DFT code: both charges' relaxations, the points of both curves, and the searches for lower electronic states (168 atoms): 638 s on 32 vCPUs (AMD EPYC 9755).", "r²SCAN relaxation of the perfect supercell, and band edges in the primitive cell, in our DFT code (168 atoms): 9 s on 32 vCPUs (AMD EPYC)."]}